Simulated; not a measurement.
{"title": "The resistivity that dilute Br adds to Nb", "method": "Plane-wave PAW DFT in our DFT code, at 570 eV with a Fermi–Dirac smearing of 0.1 eV. In a small cell of 64 sites, r²SCAN relaxed each defect from one or more shaken starts with no symmetry, and the lowest end was searched for lower electronic and magnetic states in each functional but LAK, which is run without spin, and only where r²SCAN finds no moment. A moment that gains under 0.01 eV is dropped. That form, and up to two within 0.2 eV of it, were then relaxed with their symmetry held in a large cell of 216 sites at the crystal's own lattice, which chose between them. The resistivity is that of a lone defect in the infinite metal, to all orders in the large cell's self-consistent potential (on 4×4×4 k-points), and is averaged over its equivalent sites and orientations. One at.% is one defect for each 100 of the crystal's atoms. PBEsol, RPBE and LAK take the same structure, scaled to their own volume of the crystal. It's the cold, dilute limit, with no phonons, clusters or Kondo effect, and with no spin–orbit coupling unless that is named.", "our tests": "In our r²SCAN tests on about ten symmetric defects in six good metals, a denser mesh or a smearing of 0.04 eV changed the resistivity by at most 2%, and a cell of half the size by at most 4% (or 5% for one very weak scatterer). On 28 impurities' places, about twice as many fresh starts of the same kinds found nothing lower by more than about 0.01 eV, but other kinds of start often did. The functionals' spread is no bound on the error. Where H, B, C, N, O, F, P, S, Cl or Ar stands for a host atom, it was also searched from farther off that site. That found a lower form or pair at about one site in five, as their records say. Other guests had that search only in a few roomy hosts. About 600 of the searched sites also had a wider search in VASP, which led to a still lower form or pair at about 4% of them, so some of the rest probably have one too.", "lab check": "This method passed its lab check on elemental metals. The main method differed from the measured residual resistivities of 67 solutes and vacancies, in 12 elemental metals, by 30% on average, where our limit for passing is 35%. The 6 vacancies were off by a factor of 1.6 on average (5 too high), and the 12 solutes in cobalt by a factor of 1.6 on average (11 too low). The worst was a magnetic solute, too low by a factor of 4.9 in r²SCAN, but within a quarter in three other functionals. The main method differed from 6 less certain values, among them Ru's only two, by a factor of 2.3 on average. We found no measurement for Rh, Ir or a compound.", "host": {"formula": "Nb", "structure": "bcc", "space group": "Im-3m (229)", "a, b and c in r²SCAN, Å": [3.304, 3.304, 3.304]}, "defects": [{"defect": "Br on the Nb site", "the added resistivity in the dilute limit, in µΩ·cm per at.%, as a mean over directions": {"r²SCAN": 6.23, "PBEsol": 5.95, "RPBE": 6.25, "LAK": 6.79}, "the methods' range, as % of their mean": 13, "that resistivity from the small cell, in r²SCAN": {"relaxed": 6.06, "with the host's atoms left on their sites": 5.44}, "the relaxed defect, in r²SCAN": {"nearest atoms' distances from it, Å (and those of their sites in the perfect crystal)": ["1 Nb at 2.70 (2.58)", "3 Nb at 2.82 (2.78)", "3 Nb at 2.97 (2.97)", "3 Nb at 3.17 (3.15)", "1 Nb at 3.18 (3.14)"], "largest move of a host atom, Å": 0.12, "distance from the site's middle, Å": 0.28, "swelling of the crystal at a fixed number of sites, Å³, from the stress": 1.2, "Bader charge, e": -0.88}, "search": {"starts": 1}}], "series": ["The resistivity of Br in place of an atom in conductors for wiring", "The resistivity of foreign atoms on the Nb site of Nb"], "structures, in r²SCAN": {"crystal": {"primitive vectors, Å": [[-1.6522, 1.6522, 1.6522], [1.6522, -1.6522, 1.6522], [1.6522, 1.6522, -1.6522]], "atoms, Å": ["Nb 0 0 0"], "supercell, in primitive vectors": [[6, 0, 0], [0, 6, 0], [0, 0, 6]]}, "Br on the Nb site": {"place in the crystal, Å": [0.0, 0.0, 0.0], "nearest atoms, from there": ["Br -0.16 0.16 0.16", "Nb 1.665 1.627 -1.665", "Nb 1.665 -1.665 1.627", "Nb -1.627 -1.665 -1.665", "Nb -1.668 -1.683 1.668", "Nb -1.668 1.668 -1.683", "Nb 1.683 1.668 1.668", "Nb 1.673 -1.673 -1.673", "Nb -1.72 1.72 1.72", "Nb -3.327 0.008 0.008", "Nb -0.008 3.327 0.008", "Nb -0.008 0.008 3.327", "Nb 3.371 -0.011 -0.011", "Nb 0.011 -3.371 -0.011", "Nb 0.011 -0.011 -3.371", "Nb -0.003 -3.296 3.285", "Nb -0.003 3.285 -3.296", "Nb 3.296 3.285 0.003", "Nb 3.296 0.003 3.285", "Nb -3.285 0.003 -3.296", "Nb -3.285 -3.296 0.003", "Nb 0.004 -3.302 -3.302", "Nb 3.302 -0.004 -3.302", "Nb 3.302 -3.302 -0.004", "Nb -3.317 0.009 3.317", "Nb -3.317 3.317 0.009", "Nb -0.009 3.317 3.317"]}}, "run_times": ["r²SCAN relaxation of the perfect crystal in our DFT code (1 atoms): 4 s on 8 vCPUs (AMD EPYC).", "r²SCAN relaxations from several starts, without symmetry, in our DFT code (64 atoms): 547 s on 16 vCPUs (AMD EPYC).", "r²SCAN search for lower electronic states in our DFT code (64 atoms): 532 s on 16 vCPUs (AMD EPYC).", "PBEsol stresses of the perfect crystal, for its volume, in our DFT code (1 atoms): 7 s on 8 vCPUs (AMD EPYC).", "PBEsol search for lower electronic states in our DFT code (64 atoms): 508 s on 16 vCPUs (Intel Xeon 6975P-C).", "RPBE stresses of the perfect crystal, for its volume, in our DFT code (1 atoms): 7 s on 8 vCPUs (AMD EPYC).", "RPBE search for lower electronic states in our DFT code (64 atoms): 294 s on 16 vCPUs (AMD EPYC).", "r²SCAN relaxation in our DFT code, in which at least one calculation stopped for want of memory: 539 s on 16 vCPUs (AMD EPYC 9755).", "r²SCAN relaxation in our DFT code (216 atoms): 45 s on one H100.", "r²SCAN residual resistivity in our DFT code, in which at least one calculation stopped for want of memory: 194 s on 16 vCPUs (AMD EPYC 9R45).", "r²SCAN residual resistivity in our DFT code (216 atoms): 40 s on one H100.", "PBEsol residual resistivity in our DFT code, in which at least one calculation stopped for want of memory: 302 s on 16 vCPUs (Intel Xeon 6975P-C).", "PBEsol residual resistivity in our DFT code (216 atoms): 33 s on one H100.", "RPBE residual resistivity in our DFT code, in which at least one calculation stopped for want of memory: 277 s on 16 vCPUs (Intel Xeon 6975P-C).", "RPBE residual resistivity in our DFT code (216 atoms): 31 s on one H100.", "LAK stresses of the perfect crystal, for its volume, in our DFT code (1 atoms): 10 s on 8 vCPUs (AMD EPYC).", "LAK residual resistivity in our DFT code, in which at least one calculation stopped for want of memory: 74 s on 16 vCPUs (AMD EPYC 9R45).", "LAK residual resistivity in our DFT code (216 atoms): 54 s on one H100.", "r²SCAN residual resistivity in our DFT code, 2 runs (64 atoms): 195 to 267 s each on 16 vCPUs (AMD EPYC 9755, Intel Xeon 6975P-C).", "r²SCAN single point on the perfect supercell in our DFT code, 2 runs (64 to 216 atoms): 40 to 60 s each on 16 vCPUs (AMD EPYC, Intel Xeon).", "PBEsol single point on the perfect supercell in our DFT code (216 atoms): 57 s on 16 vCPUs (AMD EPYC).", "RPBE single point on the perfect supercell in our DFT code (216 atoms): 57 s on 16 vCPUs (AMD EPYC).", "r²SCAN stresses of the perfect crystal, for its volume, in our DFT code (1 atoms): 8 s on 8 vCPUs (AMD EPYC)."]}